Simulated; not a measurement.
{"formula": "ScIr", "space_group": "Pm-3m", "property": "relaxed structure and ground state", "method": {"name": "B3LYP", "program": "dft", "in_general": "The crystal is relaxed with density functional theory in a plane-wave PAW code, using B3LYP, a hybrid functional that was fitted to molecules, with a fifth of exact exchange, with spin. DFT starts from a learned potential's guess (PET-MAD or PET-OMat) where that lies near the starting structure, and from the starting structure too where the guess goes far. A few collinear magnetic orders are tried wherever a moment survives, and the relaxation keeps the starting symmetry unless such an order lowers it. All this is at 0 K, for perfectly ordered crystals, without zero-point energy, spin–orbit coupling, a Hubbard U or long-range dispersion forces. Here r²SCAN relaxes each crystal first and searches its magnetic orders. B3LYP then relaxes it again on a coarser k-mesh, and its energy is corrected to the usual mesh by the change that r²SCAN shows between the two. In HSE06, where we tested it, that leaves an error of about 2 meV per atom in an insulator, and up to 20 in a metal. Where both functionals give a crystal no moments and a gap of over 0.15 eV, and r²SCAN shows that the coarser mesh displaces its structure, that is corrected in the same way."}, "notes": ["B3LYP began from r²SCAN's result, and ran on a coarser k-mesh. Its energy is corrected to the usual mesh by the change that r²SCAN shows between the two, which in a metal leaves it uncertain by 5 to 20 meV per atom."], "values": {"volume_Å3_per_atom": 17.03, "density_g_per_cm3": 11.56, "formation_energy_eV_per_atom": -1.355, "band_gap_eV": 0.0, "magnetic_order": "none"}, "structure": {"cell": {"a": 3.241}, "sites": [["Sc", "1a", 0, 0, 0], ["Ir", "1b", 0.5, 0.5, 0.5]], "relaxed_in": "B3LYP", "starting_structure": "a measured one from the Crystallography Open Database", "before_relaxation": {"space_group": "Pm-3m", "cell": {"a": 3.206}, "sites": [["Sc", "1a", 0, 0, 0], ["Ir", "1b", 0.5, 0.5, 0.5]]}}, "measured": ["Measured at an unlisted temperature: a = 3.206 Å (Transactions of the Metallurgical Society of AIME 224, 1082, 1962; COD 1537629). The relaxed volume is 3.3% larger."], "notes_on_the_results": {"notes": ["Relaxed ScIr: space group Pm-3m, 2 atoms in the primitive cell, 17.03 Å³ per atom, 11.56 g/cm³", "Neighbours: Sc has 8 Ir at 2.81 Å and 6 Sc at 3.24 Å. Ir has 8 Sc at 2.81 Å and 6 Ir at 3.24 Å.", "Formation energy: −1.355 eV per atom, from hcp Sc (space group P6_3/mmc, ferromagnetic in the lowest state that our search found in B3LYP, unlike the real metal) and fcc Ir (space group Fm-3m).", "Magnetism: no moments. No lower state with moments came from a search in r²SCAN, or from a start with high spins in B3LYP.", "r²SCAN had relaxed the crystal to 16.57 Å³ per atom.", "Band gap (B3LYP): none, so it is a metal."]}, "run_times": {"this_calculation": ["r²SCAN single point, 6 runs (2 atoms): from 1 s (1,458 k-points, light settings) to 7 s (1,458 k-points, spin-polarised, light settings) on 4 vCPUs, summing to 17 s.", "r²SCAN relaxation, 2 runs (2 atoms): 5 s (2,916 k-points, 4 steps) and 13 s (6,912 k-points, 2 steps) on 4 vCPUs (AMD EPYC).", "B3LYP single point, 3 runs (2 atoms, 1,372 k-points): from 16 s to 58 s (spin-polarised) on 16 vCPUs (AMD EPYC), summing to 2.0 min.", "B3LYP relaxation (2 atoms, 1,372 k-points, 5 steps): 3.6 min on 16 vCPUs (Intel Xeon).", "Together these used 92 vCPU-minutes."]}}